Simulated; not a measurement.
{"material": "Al₀.₂₅Ga₀.₇₅N/In₀.₀₆₂₅Ga₀.₉₃₇₅N on Al₀.₇₅Ga₀.₂₅N(0001)", "family": "junctions of wurtzite nitrides and oxides", "design": {"substrate": "Al0.75Ga0.25N", "face": "0001", "first": "Al0.25Ga0.75N", "second": "In0.0625Ga0.9375N"}, "junction": "Al₀.₂₅Ga₀.₇₅N/In₀.₀₆₂₅Ga₀.₉₃₇₅N on Al₀.₇₅Ga₀.₂₅N(0001)", "substrate": "Al0.75Ga0.25N", "face": "0001", "method": "VASP. Each layer is strained to the substrate's lattice and relaxed in r²SCAN+rVV10. Its band edges are HSE06's, plus the shift that spin–orbit coupling gives the valence edge in r²SCAN. A superlattice of the two, relaxed in r²SCAN, lines them up. An alloy's conduction edge is the centre of its lowest unfolded valley.", "check_against_measurements": {"summary": "Against ten measured wurtzite junctions, all with GaN or ZnO as one side, changes in the barrier for holes were worse than predicting none. That comes from ScAlN on GaN, which missed a second-hand value (Jin et al., 2020, as quoted by Lonergan et al., 2026) by 0.79 eV. Our DFT code gives the same barrier within 0.01, and the cause is unchecked. Scandium was left out of these rules after that was seen. The other nine missed by 0.07 on average, where their measured barriers average only 0.11 and none is over 0.25, so they miss the bar too. Of four barriers for electrons, two came out at about half the measured value, and one at over twice it. Larger barriers are unchecked, and the gaps weren't scored.", "properties": {"barrier for electrons": {"bar": "missed, with only four measured junctions against the six needed, which were 0.18 eV off on barriers that average 0.33", "least_change_taken_as_resolved": "0.35 eV"}, "barrier for holes": {"bar": "missed, with an error in a change of 0.25 eV, or 0.09 without one junction with scandium, where predicting no change has 0.17 and the bar is half of that", "least_change_taken_as_resolved": "0.35 eV"}}, "failed": {"barrier for holes, counting one junction with scandium, which was then left out of the family": "an error in a change of 0.25 eV, against a bar of 0.09 and 0.17 for predicting no change"}}, "limits": "The atoms are at rest and the interfaces abrupt. Each layer is taken as coherent and uniform, whether or not it could be grown so. This method's gaps are mostly too small, by up to about 0.3 eV in cubic III–V compounds, 0.5 in cubic II–VI ones and 0.9 in ZnO, so it can close a narrow gap that is really open. On this polar face the layers' polarisation gives them fields. The barriers are the steps at the interfaces, without those. An alloy's small cell can split its top valence bands without any strain, which lifts its valence edge. The small cell also mixes the valleys, so the conduction edge can lie 0.3 eV above the cell's lowest level, and is then uncertain by about 0.1. The line-up is the mean over two cuts of the alloy's cell, of which the first is shown.", "definition": "A barrier is the step in energy that a carrier meets in passing from the first layer into the second, as the mean of the superlattice's two interfaces. For electrons it is the second layer's conduction edge less the first's, and for holes the first layer's valence edge less the second's.", "barriers_eV": {"HSE06": {"electrons": -0.517, "holes": -0.315}, "HSE06 with spin–orbit coupling": {"electrons": -0.517, "holes": -0.318}}, "alignment_as_calculated": "of type I, with both carriers in the second layer, though its smaller barrier is near enough to zero for the method's error to change the type", "fields_along_0001_in_the_superlattices_layers_MV_per_cm": [1.8, -1.9], "first_layer": {"material": "Al0.25Ga0.75N", "cell": "one special quasirandom structure of 32 atoms", "unstrained_a_by_Vegards_law_A": 3.162, "mean_strain_in_plane_percent": -1.27, "strain_along_growth_axis_percent": 0.74, "mean_tensile_stress_in_plane_GPa": -5.9, "mean_bond_lengths_A": {"Al–N": 1.882, "Ga–N": 1.933}, "band_gap_eV": {"HSE06": 3.836, "HSE06 with spin–orbit coupling": 3.836}, "HSE06_valleys_above_conduction_edge_eV": {"Γ": [0.0], "U": [1.72, 1.71, 1.71], "K": [2.28], "M": [2.8, 2.76, 2.77]}, "r2SCAN_splitting_of_top_two_valence_bands_by_strain_and_the_cells_low_symmetry_eV": 0.016, "structure_before_relaxing": {"cell_A": [[6.244, 0.0, 0.0], [-3.122, 5.407, 0.0], [0.0, 0.0, 10.335]], "symbols": ["Al", "N", "Ga", "N", "Ga", "N", "Ga", "N", "Ga", "N", "Al", "N", "Ga", "N", "Ga", "N", "Ga", "N", "Ga", "N", "Al", "N", "Ga", "N", "Ga", "N", "Ga", "N", "Al", "N", "Ga", "N"], "positions_A": [[0.0, 1.802, 1.292], [0.0, 1.802, 3.23], [1.561, 0.901, 3.875], [1.561, 0.901, 0.646], [0.0, 1.802, 6.459], [0.0, 1.802, 8.397], [1.561, 0.901, 9.043], [1.561, 0.901, 5.813], [-1.561, 4.506, 1.292], [-1.561, 4.506, 3.23], [0.0, 3.605, 3.875], [0.0, 3.605, 0.646], [-1.561, 4.506, 6.459], [-1.561, 4.506, 8.397], [0.0, 3.605, 9.043], [0.0, 3.605, 5.813], [3.122, 1.802, 1.292], [3.122, 1.802, 3.23], [4.683, 0.901, 3.875], [4.683, 0.901, 0.646], [3.122, 1.802, 6.459], [3.122, 1.802, 8.397], [4.683, 0.901, 9.043], [4.683, 0.901, 5.813], [1.561, 4.506, 1.292], [1.561, 4.506, 3.23], [3.122, 3.605, 3.875], [3.122, 3.605, 0.646], [1.561, 4.506, 6.459], [1.561, 4.506, 8.397], [3.122, 3.605, 9.043], [3.122, 3.605, 5.813]]}, "structure_after_relaxing": {"cell_A": [[6.244, 0.0, 0.0], [-3.122, 5.407, 0.0], [0.0, 0.0, 10.332]], "symbols": ["Al", "N", "Ga", "N", "Ga", "N", "Ga", "N", "Ga", "N", "Al", "N", "Ga", "N", "Ga", "N", "Ga", "N", "Ga", "N", "Al", "N", "Ga", "N", "Ga", "N", "Ga", "N", "Al", "N", "Ga", "N"], "positions_A": [[-0.002, 1.804, 1.298], [-0.004, 1.842, 3.199], [1.555, 0.906, 3.877], [1.526, 0.92, 0.667], [0.0, 1.81, 6.451], [0.0, 1.805, 8.388], [1.563, 0.905, 9.046], [1.595, 0.923, 5.822], [-1.56, 4.503, 1.304], [-1.531, 4.485, 3.257], [0.002, 3.599, 3.871], [0.002, 3.566, 0.661], [-1.551, 4.504, 6.45], [-1.556, 4.506, 8.393], [0.007, 3.606, 9.046], [0.036, 3.622, 5.764], [3.124, 1.802, 1.293], [3.124, 1.805, 3.23], [4.687, 0.904, 3.888], [4.718, 0.918, 0.657], [3.124, 1.801, 6.455], [3.122, 1.798, 8.345], [4.681, 0.896, 9.034], [4.651, 0.883, 5.843], [1.559, 4.506, 1.305], [1.529, 4.488, 3.252], [3.118, 3.605, 3.902], [3.119, 3.607, 0.634], [1.555, 4.504, 6.44], [1.555, 4.506, 8.333], [3.114, 3.603, 9.022], [3.089, 3.585, 5.855]]}}, "second_layer": {"material": "In0.0625Ga0.9375N", "cell": "one special quasirandom structure of 32 atoms", "unstrained_a_by_Vegards_law_A": 3.204, "mean_strain_in_plane_percent": -2.56, "strain_along_growth_axis_percent": 1.4, "mean_tensile_stress_in_plane_GPa": -12.1, "mean_bond_lengths_A": {"Ga–N": 1.928, "In–N": 2.073}, "band_gap_eV": {"HSE06": 3.004, "HSE06 with spin–orbit coupling": 3.001}, "HSE06_valleys_above_conduction_edge_eV": {"Γ": [0.0], "U": [2.12, 2.12, 2.12], "K": [2.8], "M": [3.5, 3.5, 3.5]}, "r2SCAN_splitting_of_top_two_valence_bands_by_strain_and_the_cells_low_symmetry_eV": 0.009, "structure_before_relaxing": {"cell_A": [[6.244, 0.0, 0.0], [-3.122, 5.407, 0.0], [0.0, 0.0, 10.591]], "symbols": ["In", "N", "Ga", "N", "Ga", "N", "Ga", "N", "Ga", "N", "Ga", "N", "Ga", "N", "Ga", "N", "Ga", "N", "Ga", "N", "Ga", "N", "Ga", "N", "Ga", "N", "Ga", "N", "Ga", "N", "Ga", "N"], "positions_A": [[0.0, 1.802, 1.324], [0.0, 1.802, 3.31], [1.561, 0.901, 3.972], [1.561, 0.901, 0.662], [0.0, 1.802, 6.62], [0.0, 1.802, 8.606], [1.561, 0.901, 9.268], [1.561, 0.901, 5.958], [-1.561, 4.506, 1.324], [-1.561, 4.506, 3.31], [0.0, 3.605, 3.972], [0.0, 3.605, 0.662], [-1.561, 4.506, 6.62], [-1.561, 4.506, 8.606], [0.0, 3.605, 9.268], [0.0, 3.605, 5.958], [3.122, 1.802, 1.324], [3.122, 1.802, 3.31], [4.683, 0.901, 3.972], [4.683, 0.901, 0.662], [3.122, 1.802, 6.62], [3.122, 1.802, 8.606], [4.683, 0.901, 9.268], [4.683, 0.901, 5.958], [1.561, 4.506, 1.324], [1.561, 4.506, 3.31], [3.122, 3.605, 3.972], [3.122, 3.605, 0.662], [1.561, 4.506, 6.62], [1.561, 4.506, 8.606], [3.122, 3.605, 9.268], [3.122, 3.605, 5.958]]}, "structure_after_relaxing": {"cell_A": [[6.244, 0.0, 0.0], [-3.122, 5.407, 0.0], [0.0, 0.0, 10.574]], "symbols": ["In", "N", "Ga", "N", "Ga", "N", "Ga", "N", "Ga", "N", "Ga", "N", "Ga", "N", "Ga", "N", "Ga", "N", "Ga", "N", "Ga", "N", "Ga", "N", "Ga", "N", "Ga", "N", "Ga", "N", "Ga", "N"], "positions_A": [[0.0, 1.802, 1.389], [0.0, 1.802, 3.482], [1.582, 0.889, 4.022], [1.647, 0.851, 0.58], [0.0, 1.802, 6.616], [0.0, 1.802, 8.574], [1.571, 0.895, 9.23], [1.57, 0.896, 5.961], [-1.552, 4.511, 1.318], [-1.556, 4.509, 3.284], [-0.0, 3.629, 4.022], [0.0, 3.704, 0.58], [-1.57, 4.501, 6.626], [-1.572, 4.5, 8.562], [-0.0, 3.617, 9.23], [0.0, 3.616, 5.961], [3.122, 1.792, 1.318], [3.122, 1.797, 3.284], [4.662, 0.889, 4.022], [4.597, 0.851, 0.58], [3.122, 1.813, 6.626], [3.122, 1.815, 8.562], [4.673, 0.895, 9.23], [4.674, 0.896, 5.961], [1.552, 4.511, 1.318], [1.556, 4.509, 3.284], [3.122, 3.605, 3.961], [3.122, 3.605, 0.654], [1.57, 4.501, 6.626], [1.572, 4.5, 8.562], [3.122, 3.605, 9.267], [3.122, 3.605, 5.913]]}}, "superlattice_before_relaxing": {"cell_A": [[6.244, 0.0, 0.0], [-3.122, 5.407, 0.0], [0.0, 0.0, 31.359]], "symbols": ["Al", "N", "Ga", "N", "Ga", "N", "Ga", "N", "Ga", "N", "Al", "N", "Ga", "N", "Ga", "N", "Ga", "N", "Ga", "N", "Al", "N", "Ga", "N", "Ga", "N", "Ga", "N", "Al", "N", "Ga", "N", "Al", "N", "Ga", "N", "Ga", "N", "Al", "N", "Ga", "N", "Ga", "N", "Ga", "N", "Ga", "N", "In", "N", "Ga", "N", "Ga", "N", "Ga", "N", "Ga", "N", "Ga", "N", "Ga", "N", "Ga", "N", "Ga", "N", "Ga", "N", "Ga", "N", "Ga", "N", "Ga", "N", "Ga", "N", "Ga", "N", "Ga", "N", "In", "N", "Ga", "N", "Ga", "N", "Ga", "N", "Ga", "N", "Ga", "N", "Ga", "N", "Ga", "N"], "positions_A": [[-0.002, 1.804, 1.298], [-0.004, 1.842, 3.199], [1.555, 0.906, 3.877], [1.526, 0.92, 0.667], [0.0, 1.81, 6.451], [0.0, 1.805, 8.388], [1.563, 0.905, 9.046], [1.595, 0.923, 5.822], [-1.56, 4.503, 1.304], [-1.531, 4.485, 3.257], [0.002, 3.599, 3.871], [0.002, 3.566, 0.661], [-1.551, 4.504, 6.45], [-1.556, 4.506, 8.393], [0.007, 3.606, 9.046], [0.036, 3.622, 5.764], [3.124, 1.802, 1.293], [3.124, 1.805, 3.23], [4.687, 0.904, 3.888], [4.718, 0.918, 0.657], [3.124, 1.801, 6.455], [3.122, 1.798, 8.345], [4.681, 0.896, 9.034], [4.651, 0.883, 5.843], [1.559, 4.506, 1.305], [1.529, 4.488, 3.252], [3.118, 3.605, 3.902], [3.119, 3.607, 0.634], [1.555, 4.504, 6.44], [1.555, 4.506, 8.333], [3.114, 3.603, 9.022], [3.089, 3.585, 5.855], [-0.002, 1.804, 11.63], [-0.004, 1.842, 13.531], [1.555, 0.906, 14.209], [1.526, 0.92, 10.999], [-1.56, 4.503, 11.636], [-1.531, 4.485, 13.589], [0.002, 3.599, 14.204], [0.002, 3.566, 10.993], [3.124, 1.802, 11.625], [3.124, 1.805, 13.562], [4.687, 0.904, 14.22], [4.718, 0.918, 10.989], [1.559, 4.506, 11.637], [1.529, 4.488, 13.584], [3.118, 3.605, 14.235], [3.119, 3.607, 10.966], [0.0, 1.802, 16.887], [-0.0, 1.802, 18.98], [1.582, 0.889, 19.52], [1.647, 0.851, 16.078], [0.0, 1.802, 22.114], [-0.0, 1.802, 24.072], [1.571, 0.895, 24.728], [1.57, 0.896, 21.459], [-1.552, 4.511, 16.816], [-1.556, 4.509, 18.782], [-0.0, 3.629, 19.52], [-0.0, 3.704, 16.078], [-1.57, 4.501, 22.124], [-1.572, 4.5, 24.061], [-0.0, 3.617, 24.728], [-0.0, 3.616, 21.459], [3.122, 1.792, 16.816], [3.122, 1.797, 18.782], [4.662, 0.889, 19.52], [4.597, 0.851, 16.078], [3.122, 1.813, 22.124], [3.122, 1.815, 24.061], [4.673, 0.895, 24.728], [4.674, 0.896, 21.459], [1.552, 4.511, 16.816], [1.556, 4.509, 18.782], [3.122, 3.605, 19.459], [3.122, 3.605, 16.153], [1.57, 4.501, 22.124], [1.572, 4.5, 24.061], [3.122, 3.605, 24.765], [3.122, 3.605, 21.412], [0.0, 1.802, 27.461], [-0.0, 1.802, 29.554], [1.582, 0.889, 30.094], [1.647, 0.851, 26.652], [-1.552, 4.511, 27.39], [-1.556, 4.509, 29.356], [-0.0, 3.629, 30.094], [-0.0, 3.704, 26.652], [3.122, 1.792, 27.39], [3.122, 1.797, 29.356], [4.662, 0.889, 30.094], [4.597, 0.851, 26.652], [1.552, 4.511, 27.39], [1.556, 4.509, 29.356], [3.122, 3.605, 30.033], [3.122, 3.605, 26.726]]}, "superlattice_after_relaxing": {"cell_A": [[6.244, 0.0, 0.0], [-3.122, 5.407, 0.0], [0.0, 0.0, 31.359]], "symbols": ["Al", "N", "Ga", "N", "Ga", "N", "Ga", "N", "Ga", "N", "Al", "N", "Ga", "N", "Ga", "N", "Ga", "N", "Ga", "N", "Al", "N", "Ga", "N", "Ga", "N", "Ga", "N", "Al", "N", "Ga", "N", "Al", "N", "Ga", "N", "Ga", "N", "Al", "N", "Ga", "N", "Ga", "N", "Ga", "N", "Ga", "N", "In", "N", "Ga", "N", "Ga", "N", "Ga", "N", "Ga", "N", "Ga", "N", "Ga", "N", "Ga", "N", "Ga", "N", "Ga", "N", "Ga", "N", "Ga", "N", "Ga", "N", "Ga", "N", "Ga", "N", "Ga", "N", "In", "N", "Ga", "N", "Ga", "N", "Ga", "N", "Ga", "N", "Ga", "N", "Ga", "N", "Ga", "N"], "positions_A": [[-0.001, 1.807, 1.288], [-0.003, 1.844, 3.188], [1.554, 0.91, 3.873], [1.534, 0.914, 0.675], [0.001, 1.812, 6.444], [0.001, 1.806, 8.375], [1.565, 0.908, 9.037], [1.595, 0.925, 5.812], [-1.563, 4.503, 1.315], [-1.533, 4.486, 3.258], [0.003, 3.6, 3.867], [-0.001, 3.578, 0.665], [-1.549, 4.507, 6.443], [-1.553, 4.509, 8.381], [0.009, 3.607, 9.039], [0.037, 3.624, 5.754], [3.123, 1.809, 1.299], [3.124, 1.81, 3.228], [4.689, 0.906, 3.882], [4.71, 0.915, 0.67], [3.126, 1.802, 6.448], [3.124, 1.799, 8.332], [4.682, 0.898, 9.026], [4.652, 0.886, 5.831], [1.562, 4.504, 1.309], [1.532, 4.488, 3.248], [3.118, 3.607, 3.907], [3.122, 3.61, 0.613], [1.555, 4.507, 6.434], [1.555, 4.509, 8.32], [3.115, 3.605, 9.006], [3.091, 3.587, 5.851], [-0.0, 1.805, 11.624], [-0.001, 1.841, 13.525], [1.564, 0.896, 14.192], [1.526, 0.921, 10.984], [-1.562, 4.502, 11.618], [-1.536, 4.481, 13.559], [-0.001, 3.609, 14.183], [0.003, 3.566, 10.98], [3.123, 1.806, 11.613], [3.122, 1.811, 13.543], [4.679, 0.897, 14.195], [4.719, 0.918, 10.977], [1.563, 4.504, 11.626], [1.535, 4.482, 13.564], [3.122, 3.606, 14.232], [3.119, 3.607, 10.943], [-0.001, 1.813, 16.907], [-0.001, 1.801, 19.0], [1.581, 0.885, 19.536], [1.643, 0.851, 16.116], [-0.001, 1.8, 22.125], [-0.001, 1.801, 24.082], [1.572, 0.894, 24.729], [1.569, 0.894, 21.475], [-1.545, 4.505, 16.832], [-1.553, 4.504, 18.801], [-0.001, 3.626, 19.543], [-0.001, 3.7, 16.053], [-1.572, 4.499, 22.134], [-1.574, 4.499, 24.07], [-0.001, 3.617, 24.73], [-0.001, 3.614, 21.479], [3.121, 1.79, 16.845], [3.121, 1.794, 18.808], [4.661, 0.885, 19.535], [4.599, 0.852, 16.118], [3.121, 1.812, 22.131], [3.121, 1.815, 24.067], [4.67, 0.894, 24.73], [4.673, 0.893, 21.474], [1.543, 4.505, 16.832], [1.551, 4.504, 18.8], [3.121, 3.604, 19.473], [3.121, 3.603, 16.19], [1.57, 4.499, 22.134], [1.572, 4.499, 24.07], [3.121, 3.604, 24.77], [3.121, 3.604, 21.425], [-0.0, 1.802, 27.449], [0.0, 1.802, 29.54], [1.578, 0.89, 30.089], [1.648, 0.851, 26.654], [-1.552, 4.512, 27.388], [-1.556, 4.51, 29.355], [-0.001, 3.627, 30.084], [-0.001, 3.706, 26.654], [3.121, 1.791, 27.391], [3.121, 1.796, 29.359], [4.666, 0.89, 30.086], [4.595, 0.851, 26.655], [1.551, 4.512, 27.388], [1.555, 4.51, 29.355], [3.122, 3.607, 30.021], [3.122, 3.604, 26.732]]}, "run_times": ["r²SCAN+rVV10 relaxation of a strained layer in VASP, 2 runs (32 atoms): 1,148 to 1,922 s each on 16 vCPUs (AMD EPYC).", "r²SCAN and HSE06 levels of a strained layer in VASP, 2 runs (32 atoms): 2,656 to 4,282 s each on 16 vCPUs (AMD EPYC, Intel Xeon).", "r²SCAN levels of a strained layer, without and with spin–orbit coupling, in VASP, 2 runs (32 atoms): 900 to 1,487 s each on 16 vCPUs (AMD EPYC, Intel Xeon).", "r²SCAN relaxation of the superlattice in VASP, 2 runs (96 atoms): 1,441 to 2,420 s each on 60 vCPUs (AMD EPYC, Intel Xeon)."]}